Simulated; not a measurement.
{"material": "amorphous SiO₂/largely crystalline HfO₂ with an oxide layer of 75% Gd and 25% Ca", "family": "dipole layers between amorphous silica and largely crystalline hafnia", "design": {"dopant": "Gd", "codopant": "Ca", "share": 25}, "added_cations_1e14_per_cm2": {"Ca": 1.81, "Gd": 5.44}, "method": "Learned potentials made this structure. NEP89 quenched the two films, and PET-MAD relaxed them, and then, with every mass set to 25 u, melted the middle of the stack at 5000 K, held it at 3200 K for 4.5 ps, cooled it to 1400 K in 9 ps and then to 100 K, and relaxed it. r²SCAN in VASP at 420 eV (PAW, Γ point, dipole correction) then relaxed it for up to 12 steps, towards 0.12 eV/Å. Atoms tagged 0 stayed where the potentials put them, and those tagged 2 moved as one body. A threshold shift is the vacuum step of a blank, which is the same stack with a layer of HfO₂, less this stack's. The learned potential is poor for open 4f shells, so it melted Y in place of Gd, and only the DFT relaxation tells the two apart. There Gd is trivalent, with its 4f electrons held in the core, so their levels are left out of the gap. Our DFT code has no PAW file of Eu, Gd or Yb with 4f in the core, so VASP calculated these cells. The undoped ones are our DFT code's.", "check_against_measurements": "This method missed its check: for six elements, differences between mean shifts were 0.32 V off, where 0.25 was allowed and predicting no change gives 0.44. That supports a large change's direction, and not its size. The other quantities are unchecked. No measured shift was compared for Ca. Measured with Gd alone, in other stacks: about −0.35 V from a cap of unknown dose, though +0.11 V without the gate's silicon overlayer (Caraveo-Frescas et al., Applied Physics Letters, 2012).", "limits": "There is no silicon channel, gate metal or fixed charge, and the layer was put at the interface by hand. The potentials have no explicit long-range electrostatics. PET-MAD's energies favour large dipoles more than r²SCAN's do, so it probably exaggerates differences between layers. The slab's free faces can set its gap. The melt's height is fixed by an assumed volume for each oxide, which the added thickness mostly repeats.", "note": "This is one small glass. Its step scatters from glass to glass by 0.6 to 1.2 V, depending on the layer, so only the mean of many is a prediction. A state's shares are of its weight inside VASP's PAW spheres, and another division would give other shares.", "zero_of_the_shifts": "The blank only adds HfO₂ to HfO₂, which should shift nothing, yet its vacuum step lies 0.26 ± 0.05 V from that of the stack with no layer, for an unknown cause. So the zero of these shifts is unsure by about that much, and those from the blank were mostly more negative than the measured ones.", "threshold_shift_of_all_cells_V": {"mean": -0.67, "standard_error": 0.079, "cells": 127, "mean_from_the_stack_with_no_layer": -0.409}, "r2SCAN": {"vacuum_step_hafnia_less_silica_eV": -0.331, "slab_gap_eV": 4.19, "highest_filled_state_shares": {"O": 0.95, "Si": 0.0, "Hf": 0.05, "Gd": 0.0, "Ca": 0.0}, "lowest_empty_state_shares": {"O": 0.16, "Si": 0.0, "Hf": 0.77, "Gd": 0.06, "Ca": 0.0}, "threshold_shift_V": -1.345, "largest_force_left_eV_per_angstrom": 0.413, "dopants": {"Ca": {"effective_coordination_number": 4.78, "oxygen_bond_angstrom": 2.337, "share_of_its_oxygens_on_Si": 0.4, "share_of_its_oxygens_on_Hf": 0.6}, "Gd": {"effective_coordination_number": 5.44, "oxygen_bond_angstrom": 2.301, "share_of_its_oxygens_on_Si": 0.55, "share_of_its_oxygens_on_Hf": 0.55}}, "Si_O_Si_bridges": 39, "oxygens_on_one_Si": 18, "O_O_bonds": 0}, "structure_from_the_learned_potentials": {"cell_angstrom": [10.5, 10.5, 29.0], "elements": "O O O O Si O O Si Si Si O O Si O O O O Si Si O O O O O Si Si O Si O O O O O Si Si Si O Si Si Si Si O O O O O O Si O O O O O O O O O O Si Si Si O O Si O O Si O O O Si O O O Hf O O Hf O O O Hf O O Hf O Hf Hf O O O O Hf Hf Hf O O O Hf Hf O O O O O O O Hf Hf Hf Hf O O Hf Hf O O O O Hf O O Hf Hf O Hf O Hf O O O Hf O O O O O O Hf O O O O O Gd Gd Gd O Gd O O O O O O Gd Ca Ca O O O Gd O", "tags": "0100101111100111011011101001101010000000011100100110101000010000011011102121121212222122211211122112222222111111122211111211211212121212222212111111111111111111111", "positions_angstrom": [[6.782, 2.084, 7.462], [0.702, 0.524, 17.505], [2.41, 1.189, 8.26], [6.141, 0.869, 5.223], [1.007, 8.113, 14.496], [6.708, 7.78, 6.491], [4.637, 6.03, 9.992], [10.412, 1.105, 11.463], [10.063, 5.055, 9.747], [5.758, 1.689, 13.181], [1.425, 4.24, 13.515], [4.824, 8.987, 5.344], [7.979, 6.825, 6.909], [5.0, 2.382, 11.914], [0.766, 4.657, 10.839], [6.989, 7.01, 10.36], [10.348, 5.186, 8.145], [2.424, 0.433, 9.684], [8.435, 7.531, 9.863], [9.706, 1.882, 7.865], [1.356, 0.918, 10.769], [2.61, 9.17, 16.768], [9.779, 6.63, 10.291], [5.014, 4.557, 7.66], [4.756, 2.064, 10.379], [10.426, 5.354, 6.529], [1.465, 5.712, 6.077], [0.323, 4.134, 12.357], [2.066, 9.345, 9.386], [2.702, 5.34, 8.355], [8.813, 4.13, 10.007], [10.083, 3.88, 5.973], [10.313, 2.552, 12.153], [9.359, 0.531, 8.699], [7.016, 2.098, 5.85], [4.957, 0.007, 5.951], [5.346, 5.989, 5.401], [6.513, 0.741, 8.32], [1.21, 9.049, 7.983], [5.143, 7.518, 6.011], [9.977, 2.309, 6.319], [8.783, 8.815, 10.775], [1.663, 6.859, 15.32], [9.466, 4.811, 12.906], [9.336, 6.486, 6.034], [7.905, 10.429, 8.338], [3.834, 0.723, 10.33], [2.366, 6.455, 7.228], [0.948, 1.643, 5.984], [5.364, 2.587, 14.432], [6.128, 1.403, 9.755], [7.331, 5.355, 7.098], [0.398, 9.242, 15.524], [8.602, 1.874, 5.51], [4.114, 3.395, 9.693], [1.222, 7.476, 7.773], [6.362, 3.542, 5.45], [3.753, 7.246, 6.874], [2.174, 0.802, 6.664], [5.814, 6.17, 11.122], [5.979, 4.816, 6.379], [10.334, 9.829, 8.258], [5.356, 10.391, 7.549], [4.13, 4.898, 8.976], [1.809, 9.721, 6.636], [4.329, 5.332, 14.633], [5.239, 6.543, 13.989], [3.577, 0.885, 5.843], [9.339, 1.028, 10.237], [6.308, 4.788, 11.666], [1.428, 10.223, 16.325], [8.545, 7.534, 8.229], [7.69, 5.609, 21.951], [4.821, 2.779, 17.031], [2.438, 6.728, 22.247], [0.296, 3.283, 16.554], [7.616, 9.1, 14.769], [9.44, 1.477, 22.248], [6.465, 9.418, 18.816], [7.688, 8.136, 21.759], [2.478, 4.771, 16.584], [4.188, 4.145, 23.347], [4.18, 2.888, 21.764], [5.939, 8.101, 23.71], [2.438, 1.48, 22.249], [9.8, 4.089, 19.232], [5.94, 6.727, 22.242], [4.188, 9.394, 23.345], [2.441, 5.294, 23.777], [9.263, 9.389, 19.351], [5.785, 4.352, 19.987], [0.686, 8.135, 21.761], [7.757, 7.717, 19.209], [3.971, 9.563, 18.358], [5.169, 2.676, 19.005], [5.942, 5.293, 23.771], [0.687, 2.886, 21.766], [6.046, 1.279, 20.159], [3.568, 6.516, 16.341], [5.94, 1.477, 22.247], [9.44, 2.85, 23.719], [2.436, 8.102, 23.717], [5.939, 0.041, 23.774], [2.44, 0.043, 23.775], [4.188, 0.362, 21.955], [7.688, 2.885, 21.763], [6.055, 6.852, 20.063], [7.025, 9.639, 16.608], [7.843, 4.506, 19.95], [0.574, 0.306, 19.488], [4.371, 5.777, 19.351], [3.83, 7.428, 18.17], [5.047, 9.895, 16.563], [0.689, 9.39, 23.346], [7.69, 9.39, 23.344], [9.44, 0.04, 23.775], [6.702, 6.086, 14.48], [3.861, 1.014, 18.561], [7.921, 7.922, 17.175], [7.784, 0.63, 19.286], [9.26, 6.658, 20.171], [7.69, 0.36, 21.957], [0.916, 4.804, 15.383], [8.977, 4.047, 17.277], [9.438, 8.098, 23.713], [5.668, 4.034, 15.758], [5.006, 5.441, 17.279], [7.691, 4.143, 23.344], [7.476, 2.872, 18.723], [9.438, 5.292, 23.773], [9.442, 1.379, 20.176], [0.69, 4.142, 23.35], [3.406, 3.894, 19.058], [5.938, 2.853, 23.715], [5.204, 6.998, 12.418], [0.69, 0.359, 21.956], [0.691, 5.607, 21.957], [2.438, 2.852, 23.721], [9.441, 6.726, 22.244], [4.18, 8.137, 21.761], [2.105, 9.492, 19.452], [4.188, 5.611, 21.956], [7.839, 5.572, 18.305], [9.773, 5.643, 16.191], [7.982, 3.581, 11.894], [0.278, 8.432, 11.716], [1.296, 4.108, 20.014], [2.298, 0.841, 15.518], [8.449, 7.083, 15.165], [5.352, 0.124, 13.332], [1.631, 1.971, 19.57], [10.2, 7.589, 13.652], [2.411, 6.174, 20.108], [7.35, 1.681, 12.824], [7.96, 0.668, 17.329], [3.867, 9.865, 14.668], [7.74, 9.974, 12.717], [0.74, 7.663, 19.491], [4.555, 7.739, 14.898], [10.121, 10.379, 12.447], [2.023, 8.767, 13.426], [2.484, 2.42, 17.341], [7.578, 3.777, 15.946]]}, "structure_after_r2SCAN": {"cell_angstrom": [10.5, 10.5, 29.0], "elements": "O O O O Si O O Si Si Si O O Si O O O O Si Si O O O O O Si Si O Si O O O O O Si Si Si O Si Si Si Si O O O O O O Si O O O O O O O O O O Si Si Si O O Si O O Si O O O Si O O O Hf O O Hf O O O Hf O O Hf O Hf Hf O O O O Hf Hf Hf O O O Hf Hf O O O O O O O Hf Hf Hf Hf O O Hf Hf O O O O Hf O O Hf Hf O Hf O Hf O O O Hf O O O O O O Hf O O O O O Gd Gd Gd O Gd O O O O O O Gd Ca Ca O O O Gd O", "tags": "0100101111100111011011101001101010000000011100100110101000010000011011102121121212222122211211122112222222111111122211111211211212121212222212111111111111111111111", "positions_angstrom": [[6.782, 2.084, 7.462], [1.335, 0.15, 17.329], [2.41, 1.189, 8.26], [6.141, 0.869, 5.223], [1.49, 7.844, 14.25], [6.708, 7.78, 6.491], [4.68, 6.149, 9.825], [10.466, 1.153, 11.451], [10.141, 5.041, 9.764], [6.046, 1.548, 12.972], [1.686, 4.109, 13.371], [4.824, 8.987, 5.344], [7.979, 6.825, 6.909], [5.045, 2.303, 11.932], [0.89, 4.641, 10.792], [7.11, 7.012, 10.41], [10.348, 5.186, 8.145], [2.448, 0.468, 9.692], [8.54, 7.522, 9.86], [9.706, 1.882, 7.865], [1.412, 1.062, 10.734], [3.148, 8.657, 16.638], [9.895, 6.632, 10.251], [5.014, 4.557, 7.66], [4.785, 2.086, 10.381], [10.426, 5.354, 6.529], [1.465, 5.712, 6.077], [0.483, 4.126, 12.321], [2.051, 9.368, 9.409], [2.702, 5.34, 8.355], [8.896, 4.154, 10.129], [10.083, 3.88, 5.973], [10.337, 2.592, 12.155], [9.359, 0.531, 8.699], [7.016, 2.098, 5.85], [4.957, 0.007, 5.951], [5.346, 5.989, 5.401], [6.513, 0.741, 8.32], [1.21, 9.049, 7.983], [5.143, 7.518, 6.011], [9.977, 2.309, 6.319], [8.95, 8.818, 10.712], [2.204, 6.6, 15.024], [9.702, 4.908, 12.942], [9.336, 6.486, 6.034], [7.905, 10.429, 8.338], [3.87, 0.725, 10.311], [2.366, 6.455, 7.228], [0.948, 1.643, 5.984], [5.858, 2.401, 14.293], [6.126, 1.413, 9.728], [7.331, 5.355, 7.098], [0.946, 8.938, 15.342], [8.602, 1.874, 5.51], [4.105, 3.42, 9.727], [1.222, 7.476, 7.773], [6.362, 3.542, 5.45], [3.753, 7.246, 6.874], [2.174, 0.802, 6.664], [5.874, 6.093, 10.94], [5.979, 4.816, 6.379], [10.334, 9.829, 8.258], [5.356, 10.391, 7.549], [4.13, 4.898, 8.976], [1.809, 9.721, 6.636], [4.613, 4.99, 14.578], [5.5, 6.134, 13.806], [3.577, 0.885, 5.843], [9.399, 1.002, 10.232], [6.29, 4.616, 11.213], [2.033, 9.797, 16.177], [8.545, 7.534, 8.229], [8.332, 5.196, 21.677], [5.396, 2.483, 16.854], [3.08, 6.315, 21.974], [0.86, 2.983, 16.362], [7.939, 8.602, 14.49], [10.082, 1.063, 21.975], [7.086, 8.979, 18.584], [8.33, 7.722, 21.485], [2.87, 4.747, 16.724], [4.83, 3.731, 23.074], [4.822, 2.474, 21.491], [6.581, 7.687, 23.437], [3.08, 1.066, 21.975], [10.335, 3.683, 18.978], [6.583, 6.313, 21.969], [4.83, 8.98, 23.072], [3.083, 4.881, 23.504], [9.909, 9.008, 19.07], [6.406, 3.94, 19.762], [1.328, 7.721, 21.488], [8.383, 7.251, 18.927], [4.617, 9.193, 18.224], [5.783, 2.281, 18.804], [6.584, 4.879, 23.498], [1.329, 2.472, 21.493], [6.71, 0.871, 19.902], [4.008, 6.362, 16.297], [6.582, 1.064, 21.974], [10.082, 2.436, 23.446], [3.078, 7.688, 23.443], [6.581, -0.372, 23.5], [3.082, -0.37, 23.502], [4.83, -0.051, 21.682], [8.33, 2.471, 21.49], [6.714, 6.415, 19.823], [7.552, 9.147, 16.384], [8.426, 4.07, 19.732], [1.176, -0.082, 19.296], [4.978, 5.38, 19.163], [4.463, 7.128, 18.124], [5.576, 9.467, 16.396], [1.331, 8.977, 23.072], [8.332, 8.976, 23.071], [10.082, -0.374, 23.502], [6.994, 5.525, 13.964], [4.499, 0.648, 18.372], [8.468, 7.458, 16.883], [8.414, 0.179, 19.009], [9.927, 6.277, 19.9], [8.332, -0.053, 21.684], [1.478, 4.578, 15.325], [9.513, 3.697, 17.055], [10.08, 7.685, 23.44], [6.137, 3.816, 15.631], [5.518, 5.197, 17.093], [8.333, 3.73, 23.07], [8.059, 2.491, 18.411], [10.08, 4.879, 23.5], [10.042, 0.982, 19.915], [1.332, 3.728, 23.077], [4.046, 3.504, 18.876], [6.58, 2.439, 23.442], [5.258, 6.747, 12.317], [1.332, -0.055, 21.682], [1.333, 5.194, 21.684], [3.08, 2.438, 23.447], [10.083, 6.312, 21.97], [4.822, 7.724, 21.488], [2.747, 9.165, 19.258], [4.83, 5.198, 21.683], [8.417, 5.185, 18.105], [10.337, 5.348, 16.022], [8.001, 3.748, 12.075], [0.567, 8.46, 11.545], [1.866, 3.769, 19.723], [2.958, 0.388, 15.39], [8.872, 6.521, 14.765], [5.743, -0.042, 13.082], [2.239, 1.588, 19.32], [10.648, 7.41, 13.428], [3.04, 5.804, 19.88], [7.59, 1.614, 12.477], [8.505, 0.196, 17.052], [4.414, 9.462, 14.422], [8.021, 9.858, 12.608], [1.401, 7.303, 19.212], [5.115, 7.359, 14.818], [10.335, 10.362, 12.395], [2.466, 8.566, 13.179], [3.076, 1.999, 17.189], [8.088, 3.728, 15.675]]}, "run_times": ["melt and quench of 2 cells with the learned potential PET-MAD, 64 runs (163 atoms): 2,271 to 5,568 s each on 4 vCPUs (AMD EPYC, Intel Xeon).", "r²SCAN relaxation in VASP, 127 runs (163 atoms): 936 to 10,244 s each on 16 vCPUs (AMD EPYC, Intel Xeon).", "HSE06 single point in VASP, 4 runs (163 atoms): 1,462 to 2,427 s each on 16 vCPUs (AMD EPYC, Intel Xeon)."]}